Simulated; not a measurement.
{"title": "A matched pair for the selective deposition of Mo: MoCl₅, with AcOH as the inhibitor, on H-terminated Si and on SiO₂", "precursor": "MoCl₅ [molybdenum pentachloride]", "inhibitor": "AcOH [acetic acid]", "co-reactant": "H₂ [hydrogen]", "series": ["Selective deposition: MoCl₅ [molybdenum pentachloride], after AcOH [acetic acid], on two surfaces. The first is each member in turn, and the second is amorphous SiO₂ with 4.1 OH per nm²", "Selective deposition: MoCl₅ [molybdenum pentachloride], after each inhibitor, on two surfaces. The first is Si(100)-(2×1), with one H on each dimer atom, and the second is amorphous SiO₂ with 4.1 OH per nm²"], "method": "Plane-wave PAW DFT, on periodic slabs. Learned potentials quenched any glass and proposed the poses and paths, and r²SCAN+rVV10 refined the lowest, so it gives the structures, bond lengths and charges. The other functionals' energies are single points on those structures, with hybrids only where the slab has a gap. A lower pose or path may exist, and only a few sorts of first reaction were searched. On a layer those were up to three sorts at what is left of the surface, and one attack on the inhibitor.", "known_errors": "Such calculations failed our test of whether they predict a measured selectivity. A kinetic rule, which we fixed beforehand, turned their energies into a call of growth on one surface, on the other, or with no selectivity. It was right for 22 of 50 published cases (44%), where always saying “no selectivity” is right for 25. Of the 25 selective cases it got 6 and had 3 backwards, and it called 9 of the other 25 selective. Where all the functionals agreed it was right for 19 of 38. On 24 further cases it got 11, as does that same guess. This tests the slabs, the energies and that rule together, and says nothing of any one energy's accuracy. The simpler comparisons of rates that are given here weren't tested themselves, and neither they nor the methods' agreement should be read as a forecast of whether or where a film grows. Each surface is one small, ideal patch, which is taken to stay as it is. A rate is that of the most reactive site that was found, however scarce, so a face with few such sites can seem as reactive as one with many. Steps, grain boundaries, dirt, later reactions, the precursor's decomposition in the gas and the growth of nuclei are left out, so a ratio of first steps' rates isn't a film's selectivity. This method's transition states missed our check against measurements: r²SCAN+rVV10 put 18 of 19, mostly of small molecules on silicon and metals, lower against the gas than experiments do, and was off by 0.38 eV on average (76% of their mean size, or 3.7 decades in a rate at 250 °C), and rev-vdW-DF2 by 0.30 eV (59%). A second check judged r²SCAN+rVV10's mean errors by pass marks that we fixed beforehand. Its measurements are mostly of small molecules, and its desorptions mostly of weakly bound ones, near 200 K. The 55 free-energy barriers to desorption from metals were 22% off, mostly too high, which passes, but is no better than guessing one value for all (rev-vdW-DF2 was 30% off, mostly too low, and misses). Without Au and Ag r²SCAN+rVV10's error is 32%, which would miss. The 31 on bare oxides and graphite were 18% off, which passes (rev-vdW-DF2 was 29% off, and misses). The 20 prefactors of desorption were 1.5 decades off, mostly too high, which only just passes, but is no better than guessing one value for all. The 16 free-energy barriers to a first reaction on metals were 26% off, mostly too low, which misses (rev-vdW-DF2 was 26% off, mostly too low, and misses). The 14 free-energy barriers to a layer's decomposition on metals were 51% off, mostly too high, which misses, and is no better than guessing one value for all (rev-vdW-DF2 was 50% off, and misses). The worst was four times too high, in a perfect layer that left its fragments no free site, and 3 more layers gave no value. The 10 chances that a precursor reacts at a collision were 4.2 decades off, too high in 8, which misses, and is no better than guessing one value for all (rev-vdW-DF2 was 4.0 decades off, too high in 8, and misses). About half of those references are our estimates from the dose that saturates a face, whereas the calculation is for its best site. The 12 chances that H₂ or CH₄ reacts at a collision with a metal were 1.6 decades off, too high in 12, which passes (rev-vdW-DF2 was 1.0 decades off, too high in 10, and passes). The 43 full layers' densities were 27% off, which misses. On metals the outcome was right for 42 of 43 molecules that react on heating, and 18 of 27 that leave whole, which misses. Another 5 of its slowest cases hadn't ended. No rate was checked for a precursor of Mo, Ru or Hf, on a native oxide, or for any precursor on a layer. Our H-terminated Si(100) is taken to keep all its H, but a dimer's loss of H₂ costs only 2.2 eV on average in r²SCAN+rVV10. So a hot face has some bare dimers, whose reactions are left out, and can outweigh those that are given. The SiO₂ slab isn't in its lowest form. The values here count from the slab as it was prepared, unless they say otherwise.", "definitions": "Energies are electronic ones, in eV, with no zero-point term. A binding energy, a top and a reaction energy count from the surface and the molecule apart, and are negative where they lie lower. A reaction's top is its highest saddle, or what stands in for one, and its products may lie higher still. Its barrier is that top above the whole molecule's bound state, as it's given. No barrier was searched between that state and the gas or a path's start, so the desorption barrier is taken as the binding's size. A reaction's values are those of the site where its path was followed, and its product may lie lower at another. A table of the fastest reaction's rates takes each method's own fastest at each temperature. But on a layer each reaction's way in from the gas was followed too, and gives the top where it's the harder step. A layer's loss counts from the intact layer, with any co-reactant apart. It's that of one of the better-held molecules, so a weaker one may go sooner, and the last ones later. A method that has no value for it is given r²SCAN+rVV10's in the fates. Those and the uptakes are a freshly dosed layer's, before any co-reactant. A star marks what is bound to the surface, and ·H a molecule or ligand that has taken up a hydrogen.", "rates": {"about": "Rates are by transition-state theory, from each named method's energies on r²SCAN+rVV10's structures, with a value for each temperature. The spread is the range of the methods' logarithms. rev-vdW-DF2 and optB88-vdW are close kin, so their agreement shows little. Gases are ideal, with their translation, rigid rotation, symmetry number and spin. Calculated vibrations are r²SCAN+rVV10's harmonic ones, of the whole molecule and of the surface's light atoms that it engages. A small imaginary one counts as real, and any under 50 cm⁻¹ is raised to that. Vibrations from the clean face are r²SCAN+rVV10's harmonic ones for the same sort of state without the inhibitor, so they leave out any entropy that crowding takes. Estimated vibrations come from a rule of ours, which turns a gas's rigid motions into soft vibrations and is fitted to calculated ones, so their prefactors are only typical ones. On 919 calculated states, most of them outside that fit, it misses the free energy's thermal part by 12% on average (about 13-fold in a rate at 280 °C), and by far more with bulky ligands, so it's shifted to match a like calculated state where there is one. Every site is taken to cover 0.2 nm², to match the calculated one, to ignore its neighbours and to trap each molecule that strikes it while it's empty. Desorption follows from that by detailed balance. “At once” marks a constant over kT/h, about 10¹³ s⁻¹, where this theory fails and no spread is given. A reaction's rate is how fast an unreacted site is converted for good, if that were its only reaction. A product can fall back until its by-product leaves, or until a further step uses it up, which is assumed to take a second. Only the time that a site spends unreacted is counted, so a rate can exceed that step's. A layer's group that leaves as a molecule counts as lost only once it's in the gas. The rate includes the wait for a molecule, so it can't exceed the collisions, and methods that all reach that limit may still differ on the barrier. Tunnelling, other conformers and a weakly bound molecule's free gliding are left out, so the spread isn't the whole error. These are single steps on an ideal face, and not rates of growth.", "celsius": [250, 400, 550], "pressures_Pa": {"precursor": 10, "inhibitor": 100, "co-reactant": 100}}, "surfaces": {"H-terminated Si": {"is": "Si(100)-(2×1), with one H on each dimer atom", "note": "This is the flat monohydride, whereas a wafer that was last cleaned in HF is rougher and richer in H.", "slab's_band_edges_from_the_vacuum_eV": {"r²SCAN+rVV10": {"highest_filled": -5.24, "lowest_empty": -3.56}, "HSE06-D3(BJ)": {"highest_filled": -5.49, "lowest_empty": -3.37}}}, "SiO₂": {"is": "amorphous SiO₂ with 4.1 OH per nm²", "note": "This is one patch of 1.5 nm² of one glass, whose sites differ from each other and from other patches'. It has strained small rings, and hollows about 5 Å deep.", "slab's_band_edges_from_the_vacuum_eV": {"r²SCAN+rVV10": {"highest_filled": -8.15, "lowest_empty": -1.93}, "HSE06-D3(BJ)": {"highest_filled": -9.09, "lowest_empty": -1.75}}}}, "precursor_on_the_clean_surfaces": {"H-terminated Si": {"cell": "1.18 nm², 80 atoms before the gas, 2×2 k-points and 510 eV", "doubts": ["Some of these results are doubtful; see the notes after them."], "whole_molecule": {"held_by": "1 bond between its Mo and the face's H", "shortest_distances_Å": {"its Mo to the face's H": 1.95}, "its_most_stretched_bond": "Mo–Cl, by 4%", "binding_energy_eV": {"r²SCAN+rVV10": -0.74, "rev-vdW-DF2": -0.72, "optB88-vdW": -0.89, "HSE06-D3(BJ)": -1.0, "spread": "0.28 eV (38%)"}, "vibrations": "calculated", "desorption": {"log10_prefactor_per_second_at_400_C": 16.2, "log10_rate_constant_per_second": {"r²SCAN+rVV10": [10.4, 11.7, 12.5], "rev-vdW-DF2": [10.6, 11.9, 12.6], "optB88-vdW": [8.9, 10.6, 11.6], "HSE06-D3(BJ)": [7.9, 9.8, 10.9], "spread": [2.7, 2.1, 1.7]}}}, "fastest_reaction_by_r²SCAN+rVV10_at_400_C": {"equation": "Si–H* + MoCl₅ → Si–MoCl₄* + HCl", "sort": "exchange of its Cl with the face's Si–H", "lengths_at_its_top_Å": {"Si–H, parting": 1.83, "H–Cl, forming": 1.58, "Mo–Si, forming": 2.86}, "reaction_energy_with_the_by_product_in_the_gas_eV": {"r²SCAN+rVV10": -0.27, "rev-vdW-DF2": -0.27, "optB88-vdW": -0.35, "HSE06-D3(BJ)": -0.71, "spread": "0.44 eV (163%)"}, "desorption_barrier_of_the_by_product_eV": {"r²SCAN+rVV10": 0.2, "rev-vdW-DF2": 0.15, "optB88-vdW": 0.19, "HSE06-D3(BJ)": 0.28, "spread": "0.13 eV (65%)"}, "vibrations": "calculated and estimated", "log10_prefactor_per_second_at_400_C": 12.4}, "other_reactions": [{"equation": "Si–H* + MoCl₅ → Si–Cl* + MoHCl₄", "r²SCAN+rVV10": {"reaction_energy_with_the_by_product_in_the_gas_eV": -0.17}}, {"equation": "MoCl₅ → MoCl₅*, with new covalent bonds", "doubts": ["Some of these results are doubtful; see the notes after them."], "r²SCAN+rVV10": {"reaction_energy_eV": -0.41}, "notes_on_the_results": {"doubts": ["At 400 °C its product mostly falls back.", "The total spin changes on its way, and that crossing wasn't calculated."]}}, {"equation": "MoCl₅ → MoCl₄* + Cl*, opening one of the face's Si–Si bonds", "r²SCAN+rVV10": {"reaction_energy_eV": -0.68}, "notes_on_the_results": {"doubts": ["At 400 °C its product mostly falls back.", "A path with a saddle 0.10 eV lower was passed over, for its poorer product or its other stages."]}}], "notes_on_the_results": {"doubts": ["D3's coefficients for Mo switch near these structures, by a step of about 0.09 eV for each such atom, so HSE06-D3(BJ)'s values are less sure."]}}, "SiO₂": {"cell": "1.45 nm², 101 atoms before the gas, 1×1 k-points and 540 eV", "whole_molecule": {"held_by": "1 bond between its Mo and the face's O and 1 hydrogen bond between its Cl and the face's H", "shortest_distances_Å": {"its Mo to the face's O": 2.28, "its Cl to the face's H": 2.11}, "bader_charge_of_the_bound_molecule_e": -0.04, "binding_energy_eV": {"r²SCAN+rVV10": -1.08, "rev-vdW-DF2": -0.9, "optB88-vdW": -1.18, "HSE06-D3(BJ)": -1.15, "spread": "0.28 eV (26%)"}, "vibrations": "calculated", "desorption": {"log10_prefactor_per_second_at_400_C": 17.6, "log10_rate_constant_per_second": {"r²SCAN+rVV10": [8.3, 10.4, 11.7], "rev-vdW-DF2": [10.0, 11.7, 12.8], "optB88-vdW": [7.4, 9.7, 11.1], "HSE06-D3(BJ)": [7.6, 9.9, 11.3], "spread": [2.6, 2.0, 1.7]}}}, "fastest_reaction_by_r²SCAN+rVV10_at_400_C": {"equation": "O–H* + MoCl₅ → O–MoCl₄* + HCl", "doubts": ["Some of these results are doubtful; see the notes after them."], "sort": "exchange of its Cl with the face's O–H", "lengths_at_its_top_Å": {"O–H, parting": 1.83, "H–Cl, forming": 1.31, "Mo–O, forming": 1.96}, "reaction_energy_with_the_by_product_in_the_gas_eV": {"r²SCAN+rVV10": -0.2, "rev-vdW-DF2": -0.15, "optB88-vdW": -0.4, "HSE06-D3(BJ)": -0.35, "spread": "0.25 eV (125%)"}, "the_same_with_the_product_settled_to_a_lower_form_which_the_rates_do_not_use_eV": {"r²SCAN+rVV10": -0.67, "rev-vdW-DF2": -0.5, "optB88-vdW": -0.65, "HSE06-D3(BJ)": -0.72, "spread": "0.22 eV (33%)"}, "desorption_barrier_of_the_by_product_eV": {"r²SCAN+rVV10": 0.34, "rev-vdW-DF2": 0.31, "optB88-vdW": 0.4, "HSE06-D3(BJ)": 0.37, "spread": "0.09 eV (26%)"}, "vibrations": "calculated", "log10_prefactor_per_second_at_400_C": 13.3, "notes_on_the_results": {"doubts": ["Another proposed path, which might be lower, came to nothing in DFT."]}}, "other_reactions": [{"equation": "MoCl₅ → MoCl₄* + Cl*", "no_result": "DFT followed it, but its top, its product or its rate was unsound, so its values are left out. As calculated it wasn't clearly faster than those that are given, though it might be."}]}}, "inhibitor_on_the_clean_surfaces": {"H-terminated Si": {"cell": "1.18 nm², 80 atoms before the gas, 2×2 k-points and 540 eV", "whole_molecule": {"held_by": "no bond or hydrogen bond, going by distances", "shortest_distances_Å": {"its O to the face's Si": 3.16}, "binding_energy_eV": {"r²SCAN+rVV10": -0.36, "rev-vdW-DF2": -0.32, "optB88-vdW": -0.42, "HSE06-D3(BJ)": -0.36, "ωB97M-V": -0.43, "spread": "0.11 eV (31%)"}, "vibrations": "calculated", "desorption": {"log10_rate_constant_per_second": {"r²SCAN+rVV10": ["at once", "at once", "at once"], "rev-vdW-DF2": ["at once", "at once", "at once"], "optB88-vdW": [12.8, "at once", "at once"], "HSE06-D3(BJ)": ["at once", "at once", "at once"], "ωB97M-V": [12.7, "at once", "at once"]}}}, "fastest_reaction_by_r²SCAN+rVV10_at_400_C": {"equation": "Si–H* + AcOH → Si–OAc* + H₂", "sort": "coupling of its O–H with the face's Si–H, which frees H₂", "lengths_at_its_top_Å": {"Si–H, parting": 1.71, "O–H, parting": 1.18, "H–H, forming": 1.04, "O–Si, forming": 1.85}, "reaction_energy_with_the_by_product_in_the_gas_eV": {"r²SCAN+rVV10": -0.71, "rev-vdW-DF2": -0.71, "optB88-vdW": -0.84, "HSE06-D3(BJ)": -0.61, "ωB97M-V": -0.74, "spread": "0.23 eV (32%)"}, "desorption_barrier_of_the_by_product_eV": {"r²SCAN+rVV10": 0.05, "rev-vdW-DF2": 0.06, "optB88-vdW": 0.08, "HSE06-D3(BJ)": 0.07, "ωB97M-V": 0.07, "spread": "0.03 eV"}, "vibrations": "calculated", "log10_prefactor_per_second_at_400_C": 11.8}, "other_reactions": [{"equation": "AcOH → OAc* + H*, by O–H scission, opening one of the face's Si–Si bonds", "r²SCAN+rVV10": {"reaction_energy_eV": -0.78}}, {"equation": "AcOH → C₂H₄O₂*, with new covalent bonds", "doubts": ["Some of these results are doubtful; see the notes after them."], "r²SCAN+rVV10": {"reaction_energy_eV": -0.66}, "notes_on_the_results": {"doubts": ["Its reaction energy is that of a lower form of the product, to which no way was calculated."]}}]}, "SiO₂": {"cell": "1.45 nm², 101 atoms before the gas, 1×1 k-points and 540 eV", "whole_molecule": {"held_by": "2 hydrogen bonds between its O and the face's H and 1 hydrogen bond between its H and the face's O", "shortest_distances_Å": {"its O to the face's H": 1.74, "its H to the face's O": 1.82}, "bader_charge_of_the_bound_molecule_e": 0.03, "binding_energy_eV": {"r²SCAN+rVV10": -1.1, "rev-vdW-DF2": -1.05, "optB88-vdW": -1.18, "HSE06-D3(BJ)": -1.12, "ωB97M-V": -1.06, "spread": "0.13 eV (12%)"}, "vibrations": "calculated", "desorption": {"log10_prefactor_per_second_at_400_C": 17.6, "log10_rate_constant_per_second": {"r²SCAN+rVV10": [8.2, 10.3, 11.6], "rev-vdW-DF2": [8.7, 10.7, 11.9], "optB88-vdW": [7.4, 9.7, 11.1], "HSE06-D3(BJ)": [8.0, 10.2, 11.5], "ωB97M-V": [8.6, 10.6, 11.8], "spread": [1.3, 1.0, 0.8]}}}, "fastest_reaction_by_r²SCAN+rVV10_at_400_C": {"equation": "OH* + AcOH → OAc* + H₂O", "sort": "condensation of its O–H with the face's O–H group", "lengths_at_its_top_Å": {"O–H, parting": 1.17, "Si–O, parting": 1.78, "H–O, forming": 1.22, "Si–O, forming": 1.84}, "reaction_energy_with_the_by_product_in_the_gas_eV": {"r²SCAN+rVV10": 0.02, "rev-vdW-DF2": 0.08, "optB88-vdW": -0.01, "HSE06-D3(BJ)": 0.03, "ωB97M-V": -0.02, "spread": "0.10 eV"}, "the_same_with_the_product_settled_to_a_lower_form_which_the_rates_do_not_use_eV": {"r²SCAN+rVV10": -0.14, "rev-vdW-DF2": -0.14, "optB88-vdW": -0.2, "HSE06-D3(BJ)": -0.17, "ωB97M-V": -0.16, "spread": "0.06 eV (43%)"}, "desorption_barrier_of_the_by_product_eV": {"r²SCAN+rVV10": 0.55, "rev-vdW-DF2": 0.53, "optB88-vdW": 0.59, "HSE06-D3(BJ)": 0.54, "ωB97M-V": 0.48, "spread": "0.11 eV (20%)"}, "vibrations": "calculated", "log10_prefactor_per_second_at_400_C": 12.3}, "other_reactions": [{"equation": "AcOH → OAc* + H*, by O–H scission, opening one of the face's Si–O bonds", "doubts": ["Its top is the highest structure on the lowest way through all that DFT's search calculated, and may be no true saddle.", "Some of these results are doubtful; see the notes after them."], "r²SCAN+rVV10": {"reaction_energy_eV": -0.92}, "notes_on_the_results": {"doubts": ["At 400 °C its product mostly falls back.", "Its top has no imaginary vibration among the atoms that were moved, so it's very flat, or needs more of the face to move."]}}]}}, "inhibitor_layers": {"H-terminated Si": {"form": "a layer of C₂H₃O₂ from AcOH, held by O–Si bonds, in place of some of the face's H (AcOH + H* → C₂H₃O₂* + H₂)", "molecules_in_the_cell": 8, "molecules_per_nm2": 6.8, "height_Å": 4.3, "bonds_to_the_face": {"O–Si": {"for_each_molecule": 1.0, "mean_Å": 1.7}}, "share_of_the_face_hidden_from_above": 0.98, "widest_opening_from_above_Å": 0.3, "widest_opening_with_one_missing_Å": 2.6, "energy_of_adding_the_first_eV": {"r²SCAN+rVV10": -0.71, "rev-vdW-DF2": -0.71, "optB88-vdW": -0.84, "HSE06-D3(BJ)": -0.61, "ωB97M-V": -0.74, "spread": "0.23 eV (32%)"}, "notes_on_the_results": {"doubts": ["By r²SCAN+rVV10 this form wouldn't be taken up in 100 s at 100 Pa and then stay for a second, between 100 and 300 °C, so the layer may not form."]}}, "SiO₂": {"form": "a layer of C₂H₃O₂ from AcOH, held by O–Si bonds, in place of some of the face's OH (AcOH + OH* → C₂H₃O₂* + H₂O)", "molecules_in_the_cell": 5, "molecules_per_nm2": 3.4, "height_Å": 2.2, "bonds_to_the_face": {"O–Si": {"for_each_molecule": 1.0, "mean_Å": 1.65}}, "hydrogen_bonds": {"the face's O–H to its O": {"for_each_molecule": 0.2, "mean_Å": 1.73}}, "share_of_the_face_hidden_from_above": 0.6, "widest_opening_from_above_Å": 4.5, "widest_opening_with_one_missing_Å": 7.0, "face's_protons_left_in_the_cell": {"O–H": 1}, "energy_of_adding_the_first_eV": {"r²SCAN+rVV10": -0.14, "rev-vdW-DF2": -0.14, "optB88-vdW": -0.2, "HSE06-D3(BJ)": -0.17, "ωB97M-V": -0.16, "spread": "0.06 eV (43%)"}, "loss_by_heat": {"equation": "C₂H₃O₂* + H* → AcOH", "doubts": ["Some of these results are doubtful; see the notes after them."], "reaction_energy_with_the_by_product_in_the_gas_eV": {"r²SCAN+rVV10": 1.58, "rev-vdW-DF2": 1.35, "optB88-vdW": 1.54, "HSE06-D3(BJ)": 1.57, "ωB97M-V": 1.6, "spread": "0.25 eV (16%)"}, "vibrations": "calculated", "log10_rate_per_molecule_per_second": {"r²SCAN+rVV10": [3.3, 5.9, 7.3], "rev-vdW-DF2": [4.8, 6.9, 8.1], "optB88-vdW": [3.9, 6.5, 7.9], "HSE06-D3(BJ)": [2.8, 5.3, 6.8], "ωB97M-V": [3.3, 5.8, 7.3], "spread": [2.0, 1.6, 1.3]}, "notes_on_the_results": {"doubts": ["The step C₂H₃O₂* + H* → AcOH uses up a cell's 1 remaining acidic H, so by itself it can take at most 1 of its 5 molecules, and only thins the layer.", "The layer is crowded, in that its weakest molecule gains 0.3 eV less than a lone one in r²SCAN+rVV10. Any one molecule's loss can relieve that, so a fast loss may only thin the layer."]}}, "loss_by_H₂": {"equation": "C₂H₃O₂* + H₂ → AcOH + H*", "doubts": ["Some of these results are doubtful; see the notes after them."], "reaction_energy_with_the_by_product_in_the_gas_eV": {"r²SCAN+rVV10": 1.15, "rev-vdW-DF2": 1.04, "optB88-vdW": 1.22, "HSE06-D3(BJ)": 1.04, "ωB97M-V": 1.14, "spread": "0.18 eV (16%)"}, "vibrations": "calculated", "log10_rate_per_molecule_per_second": {"r²SCAN+rVV10": [-12.8, -9.3, -7.0], "rev-vdW-DF2": [-12.8, -9.2, -7.0], "optB88-vdW": [-13.4, -9.7, -7.4], "HSE06-D3(BJ)": [-13.0, -9.4, -7.1], "ωB97M-V": [-14.5, -10.6, -8.1], "spread": [1.7, 1.4, 1.1]}, "notes_on_the_results": {"doubts": ["The layer is crowded, in that its weakest molecule gains 0.3 eV less than a lone one in r²SCAN+rVV10. Any one molecule's loss can relieve that, so a fast loss may only thin the layer."]}}}}, "precursor_on_a_full_layer": {"H-terminated Si": "It wasn't calculated, since this layer isn't shown to stay at any of these temperatures, by any of the methods.", "SiO₂": {"note": "These take the layer as given, though r²SCAN+rVV10 doesn't show it to stay at 250 or 400 or 550 °C.", "cell": "1.45 nm², with 126 atoms in the slab and its layer, 1×1 k-points and a cutoff of 540 eV", "not_searched": ["The clean face's reaction MoCl₅ → MoCl₄* + Cl* wasn't searched here."], "whole_molecule": {"held_by": "bonding of its Mo to an inhibitor's O", "shortest_distances_Å": {"its Mo to an inhibitor's O": 2.13}, "height_of_its_Mo_above_the_undisturbed_layer's_highest_heavy_atom_Å": 0.5, "bader_charge_of_the_bound_molecule_e": -0.12, "binding_energy_eV": {"r²SCAN+rVV10": -1.18, "rev-vdW-DF2": -0.99, "optB88-vdW": -1.22, "HSE06-D3(BJ)": -1.16, "spread": "0.23 eV (19%)"}, "vibrations": "estimated", "desorption": {"log10_prefactor_per_second_at_400_C": 17.6, "log10_rate_constant_per_second": {"r²SCAN+rVV10": [6.7, 9.2, 10.7], "rev-vdW-DF2": [8.5, 10.6, 11.8], "optB88-vdW": [6.4, 8.9, 10.5], "HSE06-D3(BJ)": [6.9, 9.3, 10.8], "spread": [2.1, 1.7, 1.3]}}}, "other_reactions": [{"equation": "O–H* + MoCl₅ → O–MoCl₄* + HCl", "r²SCAN+rVV10": {"reaction_energy_with_the_by_product_in_the_gas_eV": 0.45}}]}}, "precursor_on_a_layer_with_one_molecule_missing": {"H-terminated Si": "It wasn't calculated, since this layer isn't shown to stay at any of these temperatures, by any of the methods.", "SiO₂": {"note": "These take the layer as given, though r²SCAN+rVV10 doesn't show it to stay at 250 or 400 or 550 °C.", "cell": "1.45 nm², with 121 atoms in the slab and its layer, 1×1 k-points and a cutoff of 540 eV", "not_searched": ["The clean face's reaction MoCl₅ → MoCl₄* + Cl* wasn't searched here."], "whole_molecule": {"held_by": "bonding of its Mo to an inhibitor's O", "shortest_distances_Å": {"its Mo to an inhibitor's O": 2.14}, "height_of_its_Mo_above_the_undisturbed_layer's_highest_heavy_atom_Å": 0.5, "bader_charge_of_the_bound_molecule_e": -0.11, "binding_energy_eV": {"r²SCAN+rVV10": -1.14, "rev-vdW-DF2": -0.94, "optB88-vdW": -1.15, "HSE06-D3(BJ)": -1.1, "spread": "0.21 eV (18%)"}, "vibrations": "estimated", "desorption": {"log10_prefactor_per_second_at_400_C": 17.7, "log10_rate_constant_per_second": {"r²SCAN+rVV10": [6.8, 9.3, 10.8], "rev-vdW-DF2": [8.7, 10.8, 12.0], "optB88-vdW": [6.8, 9.2, 10.8], "HSE06-D3(BJ)": [7.2, 9.6, 11.1], "spread": [1.9, 1.6, 1.2]}}}, "fastest_reaction_by_r²SCAN+rVV10_at_400_C": {"equation": "O–H* + MoCl₅ → O–MoCl₄* + HCl", "sort": "exchange of its Cl with the face's O–H", "lengths_at_its_top_Å": {"O–H, parting": 1.38, "H–Cl, forming": 1.45, "Mo–O, forming": 2.04}, "reaction_energy_with_the_by_product_in_the_gas_eV": {"r²SCAN+rVV10": -0.22, "rev-vdW-DF2": -0.12, "optB88-vdW": -0.33, "HSE06-D3(BJ)": -0.41, "spread": "0.29 eV (132%)"}, "desorption_barrier_of_the_by_product_eV": {"r²SCAN+rVV10": 0.2, "rev-vdW-DF2": 0.21, "optB88-vdW": 0.27, "HSE06-D3(BJ)": 0.22, "spread": "0.07 eV (35%)"}, "vibrations": "calculated and from the clean face and estimated", "log10_prefactor_per_second_at_400_C": 13.2}, "other_reactions": [{"equation": "[C₂H₃O₂]* + MoCl₅ → Cl* + [C₂H₃O₂]MoCl₄, where the inhibitor's group is in square brackets", "doubts": ["Some of these results are doubtful; see the notes after them."], "r²SCAN+rVV10": {"reaction_energy_with_the_by_product_in_the_gas_eV": -0.09}, "notes_on_the_results": {"doubts": ["Its saddle wasn't followed down to the reactants and the products.", "Its saddle is so flat that the precursor's and the reacting atoms' vibrations show no unstable mode, so it may be only a shoulder."]}}]}}, "comparison": {"about": "These are calculated steps on ideal slabs, and no forecast of whether or where a film grows, even where the methods agree. A rule that we built on such steps called 22 of 50 published cases of selective deposition rightly (44%), where always saying “no selectivity” gets 25. What follows comes from the same states as the rates above. The precursor's uptake is how often an empty site gains it for at least a second. Where the bound molecule stays that long, every collision is assumed to count, less any that a calculated saddle before that state turns back. Otherwise it's the collisions times the chance of its likeliest reaction that leaves its central atom there. It has a range where a product can fall back or carry that atom off, or where the whole molecule, if it ignored its neighbours, would fill most sites but leaves within a second, as the further step that uses that state up takes a second or no time. Where r²SCAN+rVV10 has a by-product leave within that second, its calculated exit is the further step, and gives no range. By our own criterion the inhibitor stays where a lone molecule takes the layer's form within 100 s at 100 Pa, and then can't return to the gas within a second. A form that loses an H to a metal, or an acidic one to a bare metallic nitride's N or a metal's adsorbed O (whose hop to the metal is assumed), stays instead unless it's over 0.2 eV uphill in free energy, with that H adsorbed or gone as H₂ at 0.1 Pa, and always where we lack the H's energy. The layer is then taken to be complete, unless heat removes one of its molecules, or takes one over the top of a scission on a metal (other than a β hydrogen's), within a second, which may only thin it, and the precursor then has no rate. Nor has it where a form that wouldn't last crosses such a top, or loses one of two fragments other than H, sooner than it returns to the gas. Otherwise, where no form stays the surface is taken to be clean, though a few molecules may still break there, and where only another form does, whose layer wasn't calculated, the precursor has no rate. A layer is full by our own cut-off on what a further molecule gains, and a missing molecule's site is as it was before the inhibitor came. Further bonds, cross-links and reactions of a molecule's leftover ligands are left out, and only a few sorts of loss were searched. A form that has given off a by-product is assumed not to return, though on a hydroxylated oxide it might, by taking a neighbouring OH's proton.", "the_inhibitor's_fate": {"H-terminated Si": {"r²SCAN+rVV10": ["reacts too slowly to stay", "reacts too slowly to stay", "reacts too slowly to stay"], "rev-vdW-DF2": ["reacts too slowly to stay", "reacts too slowly to stay", "reacts too slowly to stay"], "optB88-vdW": ["reacts too slowly to stay", "reacts too slowly to stay", "reacts too slowly to stay"], "HSE06-D3(BJ)": ["reacts too slowly to stay", "reacts too slowly to stay", "reacts too slowly to stay"], "ωB97M-V": ["reacts too slowly to stay", "reacts too slowly to stay", "reacts too slowly to stay"]}, "SiO₂": {"r²SCAN+rVV10": ["is thinned by heat", "is thinned by heat", "is thinned by heat"], "rev-vdW-DF2": ["is thinned by heat", "is thinned by heat", "is thinned by heat"], "optB88-vdW": ["is thinned by heat", "is thinned by heat", "is thinned by heat"], "HSE06-D3(BJ)": ["is thinned by heat", "is thinned by heat", "is thinned by heat"], "ωB97M-V": ["is thinned by heat", "is thinned by heat", "is thinned by heat"]}}, "log10_of_the_precursor's_uptake_on_H-terminated Si_over_that_on_SiO₂": {"without the inhibitor": {"r²SCAN+rVV10": [-3.8, -2.9, -2.3], "rev-vdW-DF2": [-2.9, -2.1, -1.6], "optB88-vdW": [-4.1, -3.7, -3.0], "HSE06-D3(BJ)": [-1.2, -1.0, -0.7], "spread": [2.9, 2.7, 2.3]}}, "at_400_C": {"the inhibitor": "By r²SCAN+rVV10, on H-terminated Si the inhibitor reacts too slowly to stay, and on SiO₂ it is thinned by heat. On H-terminated Si the inhibitor would react in about 10^4.0 s, so a longer dose or a slightly lower barrier would leave some of it. On SiO₂ heat removes a better-held molecule of the layer in about 10^-6 s (C₂H₃O₂* + H* → AcOH, +1.6 eV), but that uses up the acidic H, and so only thins it. What that leaves can differ from the calculated gap.", "without the inhibitor": "By r²SCAN+rVV10, on H-terminated Si the precursor is taken up by reacting (Si–H* + MoCl₅ → Si–MoCl₄* + HCl), at about 10^-1 s⁻¹. On H-terminated Si every H is taken to stay, but some may leave as H₂ at this temperature, and the uptake at the freed atoms, which is left out, could be far faster and so overturn any lead of the other face's. On H-terminated Si the precursor also reacts and leaves again (Si–H* + MoCl₅ → Si–Cl* + MoHCl₄), at about 10^-1 s⁻¹, which doesn't deposit its central atom but changes the face. On SiO₂ the precursor is taken up by reacting (O–H* + MoCl₅ → O–MoCl₄* + HCl), at about 10^2 s⁻¹. On SiO₂ that reaction may have an easier way than the one that is given, so the rate may be too low. Its calculated uptake is at least tenfold faster on SiO₂ by all 4 methods. It's over 1 s⁻¹ on both by optB88-vdW and HSE06-D3(BJ)."}}}